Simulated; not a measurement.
{"material": "amorphous SiO₂/largely crystalline HfO₂ with an oxide layer of 75% Li and 25% Ba", "family": "dipole layers between amorphous silica and largely crystalline hafnia", "design": {"dopant": "Li", "codopant": "Ba", "share": 25}, "added_cations_1e14_per_cm2": {"Ba": 1.81, "Li": 5.44}, "method": "Learned potentials made this structure. NEP89 quenched the two films, and PET-MAD relaxed them, and then, with every mass set to 25 u, melted the middle of the stack at 5000 K, held it at 3200 K for 4.5 ps, cooled it to 1400 K in 9 ps and then to 100 K, and relaxed it. r²SCAN at 500 eV (PAW, Γ point, dipole correction) then relaxed it for up to 12 steps, towards 0.12 eV/Å. Atoms tagged 0 stayed where the potentials put them, and those tagged 2 moved as one body. The undoped stacks' and crystalline oxides' values were calculated beforehand in the DFT code, with the same PAW files. A threshold shift is the vacuum step of a blank, which is the same stack with a layer of HfO₂, less this stack's.", "check_against_measurements": "This method missed its check: for six elements, differences between mean shifts were 0.32 V off, where 0.25 was allowed and predicting no change gives 0.44. That supports a large change's direction, and not its size. The other quantities are unchecked. No measured shift was compared for Ba. No measured shift was compared for Li.", "limits": "There is no silicon channel, gate metal or fixed charge, and the layer was put at the interface by hand. The potentials have no explicit long-range electrostatics. PET-MAD's energies favour large dipoles more than r²SCAN's do, so it probably exaggerates differences between layers. The slab's free faces can set its gap. The melt's height is fixed by an assumed volume for each oxide, which the added thickness mostly repeats.", "note": "This is one small glass. Its step scatters from glass to glass by 0.6 to 1.2 V, depending on the layer, so only the mean of many is a prediction. A state's shares are as the DFT code divides it among the atoms, and another division would give other shares.", "zero_of_the_shifts": "The blank only adds HfO₂ to HfO₂, which should shift nothing, yet its vacuum step lies 0.26 ± 0.05 V from that of the stack with no layer, for an unknown cause. So the zero of these shifts is unsure by about that much, and those from the blank were mostly more negative than the measured ones.", "threshold_shift_of_all_cells_V": {"mean": -1.077, "standard_error": 0.077, "cells": 126, "mean_from_the_stack_with_no_layer": -0.805}, "r2SCAN": {"vacuum_step_hafnia_less_silica_eV": -1.36, "slab_gap_eV": 4.236, "highest_filled_state_shares": {"Si": 0.04, "O": 0.93, "Hf": 0.0, "Li": 0.02, "Ba": 0.0}, "lowest_empty_state_shares": {"Si": 0.0, "O": 0.4, "Hf": 0.6, "Li": 0.0, "Ba": 0.0}, "threshold_shift_V": -0.036, "largest_force_left_eV_per_angstrom": 0.108, "dopants": {"Ba": {"effective_coordination_number": 4.82, "oxygen_bond_angstrom": 2.709, "share_of_its_oxygens_on_Si": 0.82, "share_of_its_oxygens_on_Hf": 0.27}, "Li": {"effective_coordination_number": 3.0, "oxygen_bond_angstrom": 1.98, "share_of_its_oxygens_on_Si": 0.47, "share_of_its_oxygens_on_Hf": 0.67}}, "Si_O_Si_bridges": 42, "oxygens_on_one_Si": 13, "O_O_bonds": 0}, "structure_from_the_learned_potentials": {"cell_angstrom": [10.5, 10.5, 28.0], "elements": "Si O O Si O O O O O O O O O O Si O O O O Si O Si O Si O O O Si O O Si O Si Si O O O O O Si O O Si Si Si Si Si O O O O O O Si Si O O O Si Si Si Si O O O O O O Si Si O O O O Hf O O Hf Hf O O Hf O O O O O Hf Hf O O Hf Hf O O Hf O O O O O Hf O O O Hf Hf Hf O O Hf O O O Hf O O O O O O O O Hf O Hf Hf Hf Hf O O O O O O O O Hf Hf Hf Hf O O O Li O O O Ba Ba Li Li Li Li Li O O", "tags": "1001111100110100100000001010110110011001000101000001100100111100111110012212212222211111122211212111212122211212122211221122112121112212122211111111111111111", "positions_angstrom": [[5.164, 5.231, 9.851], [6.033, 1.217, 6.325], [3.886, 8.082, 8.641], [1.811, 7.642, 11.314], [10.377, 2.555, 10.911], [10.144, 4.65, 12.747], [0.136, 0.424, 9.515], [5.455, 3.698, 10.554], [4.447, 2.524, 8.052], [1.002, 2.716, 5.289], [3.22, 8.131, 11.83], [9.641, 9.772, 15.272], [8.086, 0.843, 8.011], [1.492, 7.822, 9.753], [3.244, 1.565, 8.582], [6.092, 9.52, 7.858], [7.667, 5.369, 14.64], [9.304, 9.105, 8.06], [6.905, 5.936, 6.054], [1.547, 9.244, 5.892], [5.449, 5.414, 8.304], [9.769, 4.477, 8.521], [0.288, 3.91, 7.421], [2.596, 6.413, 6.015], [5.978, 4.817, 12.874], [10.462, 9.365, 5.613], [8.835, 9.192, 10.478], [6.982, 0.121, 7.028], [6.742, 2.172, 16.746], [1.441, 0.867, 12.038], [2.14, 1.703, 5.903], [8.29, 1.044, 10.411], [4.695, 10.204, 18.021], [4.805, 9.402, 8.829], [7.857, 9.764, 5.959], [8.786, 3.26, 8.93], [1.443, 6.121, 11.75], [8.753, 5.523, 7.831], [1.642, 5.239, 5.417], [0.973, 1.333, 10.622], [5.622, 3.816, 6.153], [9.032, 7.354, 5.996], [8.516, 5.862, 6.267], [8.986, 8.402, 14.732], [4.952, 2.414, 6.501], [9.597, 8.396, 11.657], [9.152, 8.893, 6.425], [4.192, 6.049, 5.996], [2.104, 0.169, 5.351], [2.278, 7.878, 5.31], [9.487, 4.816, 5.406], [2.459, 1.913, 9.973], [9.374, 6.809, 11.29], [5.515, 5.344, 6.668], [2.284, 7.912, 8.393], [5.198, 9.4, 10.423], [2.138, 6.531, 7.57], [2.01, 1.713, 7.539], [9.062, 10.404, 9.199], [10.418, 5.525, 11.474], [6.644, 4.402, 11.487], [8.83, 2.556, 10.368], [3.814, 0.082, 8.419], [1.738, 9.137, 7.496], [10.428, 5.042, 9.89], [8.895, 8.658, 13.076], [4.85, 6.931, 15.303], [0.674, 8.61, 11.965], [4.692, 8.835, 11.913], [0.465, 4.179, 5.831], [3.65, 2.209, 5.554], [6.663, 5.754, 10.498], [7.271, 10.16, 22.645], [2.023, 3.149, 22.662], [4.894, 6.473, 17.308], [2.023, 10.154, 22.65], [4.466, 6.646, 22.711], [2.38, 8.396, 18.665], [5.895, 3.149, 21.171], [9.71, 3.153, 22.708], [7.27, 3.156, 22.638], [0.65, 10.154, 21.179], [9.712, 6.656, 22.702], [0.735, 4.873, 17.142], [4.424, 8.759, 17.28], [8.764, 6.099, 18.096], [5.056, 3.24, 15.108], [4.858, 3.134, 17.059], [7.371, 4.89, 18.627], [2.023, 6.656, 22.661], [4.466, 3.144, 22.706], [0.652, 3.155, 21.188], [2.232, 4.857, 18.525], [0.934, 3.088, 19.067], [10.036, 4.904, 20.893], [7.441, 1.602, 18.508], [2.059, 8.402, 20.699], [1.376, 8.452, 16.941], [0.961, 10.148, 19.01], [6.131, 10.394, 18.763], [7.307, 8.403, 20.694], [10.328, 6.87, 17.237], [10.034, 8.405, 20.887], [0.947, 6.752, 19.025], [2.062, 4.906, 20.706], [8.565, 8.404, 22.276], [3.315, 1.396, 22.284], [10.406, 10.07, 17.112], [4.169, 1.044, 17.235], [7.309, 4.912, 20.69], [2.308, 1.409, 18.61], [4.466, 10.146, 22.709], [6.201, 4.853, 16.985], [9.712, 10.154, 22.702], [8.562, 1.404, 22.273], [7.306, 1.405, 20.687], [8.669, 3.303, 18.631], [9.332, 8.574, 17.779], [10.034, 1.407, 20.889], [4.779, 1.397, 20.887], [5.828, 7.835, 12.458], [6.067, 3.134, 19.039], [4.784, 4.9, 20.896], [3.315, 8.396, 22.284], [6.146, 6.587, 18.967], [7.147, 3.447, 15.053], [8.562, 4.904, 22.276], [6.34, 6.679, 14.063], [5.896, 10.15, 21.176], [3.372, 3.102, 18.596], [7.999, 3.532, 11.39], [9.858, 7.108, 15.22], [2.059, 1.409, 20.699], [4.783, 8.398, 20.893], [9.155, 1.04, 17.671], [7.272, 6.655, 22.655], [7.391, 8.186, 14.97], [0.653, 6.655, 21.184], [5.901, 6.65, 21.181], [3.318, 4.897, 22.289], [10.187, 2.975, 17.3], [3.484, 10.146, 19.127], [3.804, 5.684, 10.471], [3.414, 6.669, 18.695], [8.065, 6.863, 9.761], [1.128, 1.438, 16.95], [3.651, 4.913, 16.999], [9.174, 3.483, 15.727], [3.259, 3.961, 12.215], [7.101, 0.165, 12.758], [7.961, 7.927, 18.897], [4.164, 8.685, 15.371], [9.4, 2.997, 13.065], [9.531, 5.244, 14.542], [2.629, 10.394, 12.845], [7.745, 2.27, 13.685], [4.485, 10.053, 12.937]]}, "structure_after_r2SCAN": {"cell_angstrom": [10.5, 10.5, 28.0], "elements": "Si O O Si O O O O O O O O O O Si O O O O Si O Si O Si O O O Si O O Si O Si Si O O O O O Si O O Si Si Si Si Si O O O O O O Si Si O O O Si Si Si Si O O O O O O Si Si O O O O Hf O O Hf Hf O O Hf O O O O O Hf Hf O O Hf Hf O O Hf O O O O O Hf O O O Hf Hf Hf O O Hf O O O Hf O O O O O O O O Hf O Hf Hf Hf Hf O O O O O O O O Hf Hf Hf Hf O O O Li O O O Ba Ba Li Li Li Li Li O O", "tags": "1001111100110100100000001010110110011001000101000001100100111100111110012212212222211111122211212111212122211212122211221122112121112212122211111111111111111", "positions_angstrom": [[5.178, 5.207, 9.866], [6.033, 1.217, 6.325], [3.886, 8.082, 8.641], [1.711, 7.642, 11.292], [10.482, 2.574, 10.875], [9.964, 4.725, 12.792], [0.17, 0.408, 9.488], [5.454, 3.676, 10.602], [4.447, 2.524, 8.052], [1.002, 2.716, 5.289], [3.106, 8.216, 11.788], [9.191, 10.228, 15.099], [8.086, 0.843, 8.011], [1.444, 7.802, 9.728], [3.244, 1.565, 8.582], [6.092, 9.52, 7.858], [7.398, 5.668, 14.848], [9.304, 9.105, 8.06], [6.905, 5.936, 6.054], [1.547, 9.244, 5.892], [5.449, 5.414, 8.304], [9.769, 4.477, 8.521], [0.288, 3.91, 7.421], [2.596, 6.413, 6.015], [6.1, 4.836, 12.9], [10.462, 9.365, 5.613], [8.776, 9.196, 10.382], [6.982, 0.121, 7.028], [6.192, 2.655, 16.596], [1.46, 0.749, 11.998], [2.14, 1.703, 5.903], [8.382, 1.064, 10.387], [4.222, 10.687, 17.773], [4.805, 9.402, 8.829], [7.857, 9.764, 5.959], [8.816, 3.247, 8.929], [1.36, 6.132, 11.769], [8.753, 5.523, 7.831], [1.642, 5.239, 5.417], [1.019, 1.303, 10.603], [5.622, 3.816, 6.153], [9.032, 7.354, 5.996], [8.516, 5.862, 6.267], [8.654, 8.803, 14.577], [4.952, 2.414, 6.501], [9.503, 8.454, 11.604], [9.152, 8.893, 6.425], [4.192, 6.049, 5.996], [2.104, 0.169, 5.351], [2.278, 7.878, 5.31], [9.487, 4.816, 5.406], [2.491, 1.903, 9.977], [9.282, 6.853, 11.324], [5.515, 5.344, 6.668], [2.284, 7.912, 8.393], [5.135, 9.483, 10.435], [2.138, 6.531, 7.57], [2.01, 1.713, 7.539], [9.086, 10.419, 9.166], [10.318, 5.555, 11.505], [6.691, 4.364, 11.479], [8.93, 2.569, 10.377], [3.814, 0.082, 8.419], [1.738, 9.137, 7.496], [10.348, 5.083, 9.914], [8.734, 8.899, 12.934], [4.597, 7.31, 15.099], [0.578, 8.612, 11.945], [4.628, 8.794, 11.87], [0.465, 4.179, 5.831], [3.65, 2.209, 5.554], [6.708, 5.689, 10.472], [6.726, 10.664, 22.502], [1.478, 3.653, 22.52], [4.354, 7.008, 17.107], [1.478, 10.657, 22.508], [3.922, 7.15, 22.569], [1.766, 8.888, 18.543], [5.351, 3.653, 21.028], [9.166, 3.656, 22.566], [6.726, 3.66, 22.496], [0.106, 10.658, 21.036], [9.167, 7.16, 22.56], [0.147, 5.357, 16.997], [4.204, 9.297, 16.929], [8.177, 6.638, 18.026], [4.545, 3.714, 14.889], [4.309, 3.667, 16.873], [6.784, 5.408, 18.492], [1.478, 7.16, 22.518], [3.922, 3.648, 22.564], [0.108, 3.659, 21.045], [1.681, 5.362, 18.344], [0.414, 3.58, 18.919], [9.491, 5.407, 20.75], [6.895, 2.114, 18.374], [1.514, 8.905, 20.556], [0.774, 8.942, 16.836], [0.42, 10.654, 18.881], [5.595, 10.93, 18.63], [6.763, 8.907, 20.551], [9.747, 7.362, 17.155], [9.489, 8.909, 20.744], [0.387, 7.226, 18.901], [1.517, 5.41, 20.563], [8.021, 8.908, 22.133], [2.77, 1.9, 22.141], [9.862, 10.56, 16.976], [3.663, 1.573, 17.081], [6.764, 5.415, 20.547], [1.814, 1.893, 18.464], [3.921, 10.65, 22.566], [5.604, 5.35, 16.873], [9.167, 10.658, 22.559], [8.017, 1.908, 22.13], [6.761, 1.908, 20.544], [8.1, 3.842, 18.378], [8.744, 9.09, 17.623], [9.49, 1.911, 20.746], [4.234, 1.901, 20.745], [5.735, 7.698, 12.223], [5.518, 3.634, 18.898], [4.24, 5.404, 20.754], [2.77, 8.9, 22.142], [5.559, 7.103, 18.812], [6.699, 3.724, 14.854], [8.018, 5.407, 22.133], [6.154, 6.897, 14.026], [5.352, 10.654, 21.034], [2.832, 3.624, 18.409], [8.036, 3.487, 11.391], [9.469, 7.517, 15.126], [1.514, 1.912, 20.556], [4.238, 8.901, 20.751], [8.618, 1.52, 17.586], [6.728, 7.159, 22.512], [7.037, 8.593, 14.716], [0.108, 7.158, 21.042], [5.357, 7.154, 21.039], [2.773, 5.401, 22.146], [9.667, 3.419, 17.154], [2.973, 10.557, 18.844], [3.853, 5.707, 10.524], [2.849, 7.219, 18.468], [8.067, 6.851, 9.728], [0.617, 1.904, 16.839], [3.068, 5.436, 16.789], [8.856, 3.634, 15.406], [3.286, 4.034, 12.402], [6.942, 0.347, 12.469], [7.323, 8.438, 18.714], [4.668, 9.27, 14.954], [9.15, 3.14, 13.501], [9.28, 5.486, 14.539], [2.501, 10.117, 12.817], [7.257, 2.394, 13.634], [4.493, 9.914, 13.026]]}, "run_times": ["melt and quench of 2 cells with the learned potential PET-MAD, 64 runs (157 atoms): 1,957 to 4,808 s each on 4 vCPUs (AMD EPYC, Intel Xeon).", "r²SCAN relaxation, 126 runs (157 atoms): 85 to 944 s each on 16 vCPUs (AMD EPYC, Intel Xeon).", "HSE06 single point, 4 runs (157 atoms): 383 to 562 s each on 16 vCPUs (AMD EPYC)."]}